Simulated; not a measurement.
{"formula": "TiCoRh4Zn2", "space_group": "P4/mmm", "property": "Bader charges", "method": {"name": "r²SCAN, with Bader's analysis of the density", "program": "our DFT code", "known_error": "In our tests on over 100 crystals, our DFT code's and VASP's mean charges of an element differed by 0.01 e in the median, and by about 0.3 e at most, in perchlorates, where our DFT code's match a calculation with all the electrons."}, "notes": ["A Bader charge is not an oxidation state: in a salt it's usually smaller, and in an alloy it also counts how the atoms share the space.", "Our own script averages the atoms' charges, and gives any maximum of the density on a bond between two like atoms of a non-metal or metalloid to those atoms.", "Electrons between the atoms, as in an electride, count as an atom's unless the density has a maximum there.", "The remaining notes are on the crystal's structure and ground state.", "r²SCAN puts the magnetic metals Cr, Fe and Co too low in energy beside many of their compounds, so one that has been made can seem unstable, most of all where that element is among its competing phases.", "r²SCAN can give a metal moments that are too large, or that the real one lacks, and can choose the wrong order."], "structure": {"cell": {"a": 4.239, "c": 6.005}, "sites": [["Ti", "1a", 0, 0, 0], ["Co", "1d", 0.5, 0.5, 0.5], ["Rh", "4i", 0, 0.5, 0.2544], ["Zn", "1b", 0, 0, 0.5], ["Zn", "1c", 0.5, 0.5, 0]], "relaxed_in": "r²SCAN", "starting_structure": "a calculated one from the Open Quantum Materials Database"}, "values": {"mean_charges_e": {"Ti": 1.56, "Co": 0.49, "Rh": -0.69, "Zn": 0.35}, "mean_basin_volumes_Å3": {"Ti": 8.9, "Co": 10.6, "Rh": 16.7, "Zn": 10.8}}, "ground_state": {"method": "r²SCAN", "program": "our DFT code", "energy_above_hull_meV_per_atom": 38, "magnetic_order": "antiferromagnetic"}, "run_times": {"this_property": ["Our DFT code, r²SCAN single point with Bader charges (16 atoms, 432 k-points, spin-polarised): 38 s on 16 vCPUs (AMD EPYC)."]}}